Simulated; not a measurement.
{"material": "amorphous SiO₂/largely crystalline HfO₂ with an oxide layer of 75% In and 25% Ge", "family": "dipole layers between amorphous silica and largely crystalline hafnia", "design": {"dopant": "Ge", "codopant": "In", "share": 75}, "added_cations_1e14_per_cm2": {"Ge": 1.81, "In": 5.44}, "method": "Learned potentials made this structure. NEP89 quenched the two films, and PET-MAD relaxed them, and then, with every mass set to 25 u, melted the middle of the stack at 5000 K, held it at 3200 K for 4.5 ps, cooled it to 1400 K in 9 ps and then to 100 K, and relaxed it. r²SCAN at 500 eV (PAW, Γ point, dipole correction) then relaxed it for up to 12 steps, towards 0.12 eV/Å. Atoms tagged 0 stayed where the potentials put them, and those tagged 2 moved as one body. The undoped stacks' and crystalline oxides' values were calculated beforehand in the DFT code, with the same PAW files. A threshold shift is the vacuum step of a blank, which is the same stack with a layer of HfO₂, less this stack's.", "check_against_measurements": "This method missed its check: for six elements, differences between mean shifts were 0.32 V off, where 0.25 was allowed and predicting no change gives 0.44. That supports a large change's direction, and not its size. The other quantities are unchecked. No measured shift was compared for Ge. No measured shift was compared for In.", "limits": "There is no silicon channel, gate metal or fixed charge, and the layer was put at the interface by hand. The potentials have no explicit long-range electrostatics. PET-MAD's energies favour large dipoles more than r²SCAN's do, so it probably exaggerates differences between layers. The slab's free faces can set its gap. The melt's height is fixed by an assumed volume for each oxide, which the added thickness mostly repeats.", "note": "This is one small glass. Its step scatters from glass to glass by 0.6 to 1.2 V, depending on the layer, so only the mean of many is a prediction. A state's shares are as the DFT code divides it among the atoms, and another division would give other shares.", "zero_of_the_shifts": "The blank only adds HfO₂ to HfO₂, which should shift nothing, yet its vacuum step lies 0.26 ± 0.05 V from that of the stack with no layer, for an unknown cause. So the zero of these shifts is unsure by about that much, and those from the blank were mostly more negative than the measured ones. This layer's mean shift is negative from the blank and positive from the stack with no layer, so the calculation doesn't show which way it moves a threshold.", "threshold_shift_of_all_cells_V": {"mean": -0.143, "standard_error": 0.076, "cells": 127, "mean_from_the_stack_with_no_layer": 0.118}, "r2SCAN": {"vacuum_step_hafnia_less_silica_eV": -2.611, "slab_gap_eV": 2.952, "highest_filled_state_shares": {"Si": 0.04, "O": 0.94, "Hf": 0.0, "In": 0.02, "Ge": 0.0}, "lowest_empty_state_shares": {"Si": 0.02, "O": 0.54, "Hf": 0.14, "In": 0.29, "Ge": 0.01}, "threshold_shift_V": 1.005, "largest_force_left_eV_per_angstrom": 0.118, "dopants": {"Ge": {"effective_coordination_number": 3.99, "oxygen_bond_angstrom": 1.739, "share_of_its_oxygens_on_Si": 0.57, "share_of_its_oxygens_on_Hf": 0.29}, "In": {"effective_coordination_number": 4.94, "oxygen_bond_angstrom": 2.113, "share_of_its_oxygens_on_Si": 0.33, "share_of_its_oxygens_on_Hf": 0.75}}, "Si_O_Si_bridges": 40, "oxygens_on_one_Si": 16, "O_O_bonds": 0}, "structure_from_the_learned_potentials": {"cell_angstrom": [10.5, 10.5, 29.0], "elements": "Si Si O O Si O O Si O Si Si Si O O O O Si Si O O O O Si O O O O O Si O Si O O O O O Si O Si O Si O O O O O O O O O Si O Si Si Si Si O Si O O O O O Si Si O O O O O O Si O Hf O Hf O O O O O O O O O Hf O Hf Hf O O O O O O Hf Hf O Hf Hf O O O O O O Hf Hf O Hf Hf Hf O O Hf O Hf O O Hf O Hf O O Hf Hf O Hf O O O O O O Hf O O O O Hf O Hf O O In Ge O In O O In O O In Ge O O In O O O In O O O", "tags": "011000010001101000101101010110100101011010111000000101110001111011010101222121111121211212211212111121122221112122212222222212112221112211221111111111111111111111111", "positions_angstrom": [[4.136, 7.156, 6.297], [7.799, 10.271, 12.252], [7.649, 3.227, 11.197], [8.192, 3.64, 8.615], [0.783, 10.255, 5.949], [3.46, 0.611, 8.981], [5.888, 6.121, 8.515], [4.027, 6.165, 11.63], [10.328, 5.417, 7.894], [1.398, 2.364, 6.442], [1.23, 7.497, 5.868], [9.508, 7.903, 16.861], [6.778, 0.664, 11.354], [1.045, 3.868, 6.018], [2.748, 2.753, 10.153], [9.166, 0.664, 8.814], [3.33, 0.616, 7.373], [4.938, 7.411, 8.912], [4.839, 6.186, 13.017], [4.761, 0.127, 6.834], [5.727, 2.59, 12.839], [9.739, 6.578, 17.861], [5.347, 4.935, 7.493], [3.125, 0.667, 11.734], [4.253, 4.158, 8.403], [6.976, 9.514, 13.457], [7.31, 9.97, 7.05], [1.384, 6.631, 9.808], [9.047, 7.787, 10.989], [4.71, 5.647, 6.178], [8.817, 3.677, 10.127], [0.608, 2.029, 7.823], [0.932, 1.259, 5.313], [1.094, 0.633, 10.028], [3.703, 7.352, 7.856], [4.254, 4.679, 11.022], [5.804, 9.42, 7.118], [5.369, 2.502, 10.154], [10.304, 3.806, 15.417], [8.168, 1.87, 6.668], [10.489, 1.473, 9.216], [9.794, 10.191, 6.545], [8.674, 9.354, 11.245], [8.833, 0.83, 12.942], [2.455, 6.295, 12.084], [0.265, 6.257, 5.425], [1.03, 7.616, 7.497], [5.348, 8.243, 6.05], [2.071, 10.156, 6.967], [5.714, 8.797, 8.622], [7.937, 3.423, 7.042], [10.052, 2.645, 10.194], [8.584, 0.428, 7.292], [2.618, 1.131, 10.26], [4.148, 3.533, 9.894], [1.427, 7.26, 11.298], [6.418, 3.913, 6.865], [10.377, 4.962, 6.331], [2.784, 7.264, 5.44], [4.462, 7.239, 10.467], [10.418, 7.4, 11.88], [4.628, 8.867, 18.518], [1.233, 9.974, 13.664], [0.256, 6.779, 8.662], [6.361, 2.229, 11.419], [7.843, 6.986, 11.669], [2.973, 2.084, 6.744], [9.504, 7.558, 9.405], [0.846, 8.879, 5.098], [9.406, 4.996, 10.798], [8.918, 4.305, 6.087], [9.002, 1.301, 14.475], [3.567, 0.338, 23.838], [10.187, 7.336, 22.375], [6.053, 2.086, 22.075], [8.516, 5.758, 19.695], [6.051, 5.585, 22.082], [2.733, 7.294, 20.145], [5.55, 0.06, 16.219], [7.409, 3.952, 19.876], [4.124, 2.873, 14.949], [9.878, 0.163, 20.187], [0.802, 9.084, 22.082], [6.914, 2.05, 18.242], [0.799, 5.587, 22.088], [3.178, 9.265, 19.815], [4.463, 2.181, 17.79], [2.274, 2.087, 23.467], [5.582, 9.12, 14.792], [8.816, 3.835, 23.843], [8.776, 2.091, 21.879], [9.614, 9.149, 17.986], [7.327, 0.315, 19.98], [3.529, 2.093, 21.883], [0.308, 8.209, 15.9], [10.187, 3.836, 22.372], [5.948, 3.97, 18.448], [8.216, 7.384, 16.049], [0.65, 3.751, 18.395], [8.382, 2.082, 19.725], [6.052, 9.085, 22.079], [1.726, 9.067, 18.407], [6.234, 4.113, 16.402], [3.528, 9.084, 21.886], [3.565, 3.836, 23.841], [8.774, 5.585, 21.886], [2.273, 5.585, 23.471], [5.863, 0.242, 18.435], [1.518, 0.369, 16.384], [8.426, 9.106, 19.743], [2.273, 9.084, 23.47], [0.661, 0.35, 18.525], [8.816, 0.338, 23.833], [8.814, 7.336, 23.845], [7.522, 9.084, 23.467], [9.351, 4.047, 16.759], [10.19, 0.336, 22.366], [6.374, 3.835, 23.892], [3.524, 5.585, 21.885], [7.524, 2.087, 23.463], [3.564, 7.335, 23.84], [4.94, 0.336, 22.368], [6.377, 0.338, 23.893], [1.124, 3.834, 23.899], [3.211, 5.344, 19.779], [7.522, 5.584, 23.47], [7.158, 5.038, 14.127], [7.925, 5.308, 15.955], [1.127, 0.337, 23.893], [1.124, 7.338, 23.902], [6.374, 7.336, 23.895], [1.782, 5.49, 18.292], [7.26, 7.37, 19.91], [4.765, 5.805, 18.547], [4.936, 3.836, 22.367], [8.776, 9.082, 21.884], [4.683, 3.805, 20.161], [4.661, 0.362, 20.131], [0.802, 2.088, 22.079], [4.937, 7.334, 22.369], [10.199, 2.43, 14.562], [5.982, 7.426, 17.944], [2.01, 3.738, 20.012], [9.889, 7.369, 20.284], [0.949, 7.268, 18.875], [2.657, 9.759, 12.661], [9.493, 10.487, 15.323], [5.875, 2.103, 15.808], [1.253, 3.77, 16.158], [5.55, 7.578, 16.033], [3.316, 2.098, 19.748], [1.813, 2.094, 18.139], [7.271, 5.664, 17.987], [5.199, 4.328, 13.743], [0.618, 9.845, 15.273], [9.704, 5.054, 14.537], [3.935, 9.321, 13.758], [2.714, 2.205, 16.251], [9.912, 4.164, 19.98], [2.141, 8.724, 11.362], [7.724, 1.963, 15.109], [8.579, 5.35, 12.64], [2.024, 0.423, 20.023], [9.841, 1.994, 18.401], [7.087, 9.168, 18.099]]}, "structure_after_r2SCAN": {"cell_angstrom": [10.5, 10.5, 29.0], "elements": "Si Si O O Si O O Si O Si Si Si O O O O Si Si O O O O Si O O O O O Si O Si O O O O O Si O Si O Si O O O O O O O O O Si O Si Si Si Si O Si O O O O O Si Si O O O O O O Si O Hf O Hf O O O O O O O O O Hf O Hf Hf O O O O O O Hf Hf O Hf Hf O O O O O O Hf Hf O Hf Hf Hf O O Hf O Hf O O Hf O Hf O O Hf Hf O Hf O O O O O O Hf O O O O Hf O Hf O O In Ge O In O O In O O In Ge O O In O O O In O O O", "tags": "011000010001101000101101010110100101011010111000000101110001111011010101222121111121211212211212111121122221112122212222222212112221112211221111111111111111111111111", "positions_angstrom": [[4.136, 7.156, 6.297], [7.93, 10.443, 12.093], [7.752, 3.486, 11.194], [8.192, 3.64, 8.615], [0.783, 10.255, 5.949], [3.46, 0.611, 8.981], [5.888, 6.121, 8.515], [4.016, 6.284, 11.647], [10.328, 5.417, 7.894], [1.398, 2.364, 6.442], [1.23, 7.497, 5.868], [9.628, 7.974, 16.493], [6.906, 0.905, 11.286], [1.045, 3.868, 6.018], [2.763, 2.82, 10.128], [9.166, 0.664, 8.814], [3.33, 0.616, 7.373], [4.938, 7.411, 8.912], [4.862, 6.399, 13.008], [4.761, 0.127, 6.834], [6.002, 2.823, 12.932], [9.808, 6.64, 17.489], [5.347, 4.935, 7.493], [3.226, 0.749, 11.658], [4.253, 4.158, 8.403], [7.096, 9.662, 13.26], [7.31, 9.97, 7.05], [1.391, 6.593, 9.795], [9.08, 7.946, 10.855], [4.71, 5.647, 6.178], [8.914, 3.771, 10.049], [0.608, 2.029, 7.823], [0.932, 1.259, 5.313], [1.11, 0.688, 10.048], [3.703, 7.352, 7.856], [4.19, 4.788, 11.06], [5.804, 9.42, 7.118], [5.41, 2.692, 10.268], [10.527, 3.909, 15.096], [8.168, 1.87, 6.668], [10.486, 1.48, 9.214], [9.794, 10.191, 6.545], [8.747, 9.513, 11.073], [9.004, 0.951, 12.773], [2.454, 6.457, 12.118], [0.265, 6.257, 5.425], [1.03, 7.616, 7.497], [5.348, 8.243, 6.05], [2.071, 10.156, 6.967], [5.714, 8.797, 8.622], [7.937, 3.423, 7.042], [10.054, 2.656, 10.195], [8.584, 0.428, 7.292], [2.632, 1.206, 10.218], [4.145, 3.639, 9.93], [1.444, 7.338, 11.22], [6.418, 3.913, 6.865], [10.377, 4.962, 6.331], [2.784, 7.264, 5.44], [4.471, 7.31, 10.465], [10.429, 7.529, 11.788], [4.753, 8.958, 18.125], [1.287, 10.011, 13.372], [0.256, 6.779, 8.662], [6.496, 2.458, 11.441], [7.868, 7.122, 11.471], [2.973, 2.084, 6.744], [9.551, 7.676, 9.305], [0.846, 8.879, 5.098], [9.572, 5.122, 10.566], [8.918, 4.305, 6.087], [9.247, 1.402, 14.296], [3.703, 0.439, 23.43], [10.323, 7.437, 21.966], [6.189, 2.187, 21.666], [8.622, 5.817, 19.287], [6.186, 5.686, 21.674], [2.868, 7.388, 19.752], [5.658, 0.14, 15.793], [7.5, 4.037, 19.464], [4.164, 2.961, 14.637], [10.0, 0.248, 19.795], [0.938, 9.185, 21.674], [7.098, 2.147, 17.828], [0.935, 5.688, 21.68], [3.31, 9.352, 19.416], [4.623, 2.25, 17.499], [2.41, 2.188, 23.058], [5.676, 9.095, 14.479], [8.951, 3.936, 23.435], [8.912, 2.192, 21.471], [9.741, 9.209, 17.617], [7.452, 0.428, 19.576], [3.665, 2.194, 21.474], [0.475, 8.224, 15.583], [10.322, 3.937, 21.963], [6.035, 3.972, 18.002], [8.365, 7.48, 15.637], [0.788, 3.835, 18.004], [8.517, 2.197, 19.316], [6.188, 9.186, 21.671], [1.845, 9.15, 18.04], [6.289, 4.174, 15.905], [3.663, 9.185, 21.478], [3.701, 3.936, 23.433], [8.909, 5.686, 21.478], [2.409, 5.686, 23.063], [6.0, 0.384, 18.02], [1.731, 0.376, 16.067], [8.53, 9.21, 19.341], [2.408, 9.185, 23.062], [0.794, 0.439, 18.165], [8.951, 0.439, 23.425], [8.95, 7.437, 23.436], [7.658, 9.185, 23.059], [9.577, 4.15, 16.446], [10.326, 0.437, 21.958], [6.51, 3.936, 23.484], [3.66, 5.686, 21.476], [7.66, 2.188, 23.055], [3.7, 7.436, 23.431], [5.076, 0.437, 21.96], [6.512, 0.439, 23.484], [1.26, 3.935, 23.49], [3.336, 5.444, 19.376], [7.658, 5.685, 23.061], [7.317, 5.303, 13.848], [8.124, 5.406, 15.632], [1.263, 0.438, 23.484], [1.26, 7.439, 23.494], [6.51, 7.437, 23.487], [1.888, 5.596, 17.915], [7.371, 7.441, 19.497], [4.871, 5.86, 18.13], [5.072, 3.936, 21.959], [8.912, 9.183, 21.476], [4.815, 3.904, 19.766], [4.799, 0.446, 19.739], [0.938, 2.189, 21.671], [5.072, 7.435, 21.96], [10.48, 2.484, 14.318], [6.09, 7.496, 17.614], [2.144, 3.834, 19.626], [10.01, 7.456, 19.887], [1.053, 7.361, 18.477], [2.738, 9.777, 12.432], [9.688, 10.57, 15.133], [6.039, 2.087, 15.044], [1.471, 3.9, 15.835], [5.697, 7.561, 15.709], [3.45, 2.19, 19.362], [1.936, 2.172, 17.766], [7.37, 5.694, 17.576], [5.316, 4.64, 13.878], [0.782, 9.864, 15.0], [9.879, 5.109, 14.206], [3.994, 9.294, 13.523], [2.828, 2.226, 15.9], [10.015, 4.23, 19.59], [2.186, 8.785, 11.12], [8.033, 2.119, 15.003], [8.726, 5.507, 12.377], [2.158, 0.515, 19.649], [9.985, 2.072, 18.012], [7.203, 9.264, 17.704]]}, "run_times": ["melt and quench of 2 cells with the learned potential PET-MAD, 64 runs (165 atoms): 2,403 to 6,592 s each on 4 vCPUs (AMD EPYC, Intel Xeon).", "r²SCAN relaxation, 128 runs (165 atoms): 144 to 1,420 s each on 16 vCPUs (AMD EPYC, Intel Xeon).", "HSE06 single point, 4 runs (165 atoms): 436 to 690 s each on 16 vCPUs (AMD EPYC, Intel Xeon)."]}